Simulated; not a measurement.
{"formula": "Y7Al2Te2", "space_group": "Imm2", "property": "magnetic moments under pressure", "method": {"name": "r²SCAN, from cells of slightly less and more volume with the shape and atoms relaxed, at 0 K", "program": "dft", "known_error": "In our tests of r²SCAN on three strongly magnetic metals, the net moment's fall with pressure was within 12% of the measured one in two of them, but three times too small in YFe₂, and in 29 crystals whose d ln m/d ln V was 1 or more, another meta-GGA found no magnetic order in half, and typically differed by a factor of two in the rest."}, "notes": ["The values leave out spin–orbit coupling.", "The remaining notes are on the crystal's structure and ground state.", "r²SCAN can give a metal moments that are too large, or that the real one lacks, and can choose the wrong order."], "structure": {"cell": {"a": 4.357, "b": 15.123, "c": 9.582}, "sites": [["Y", "2a", 0, 0, 0], ["Y", "4d", 0, 0.1298, 0.4005], ["Y", "4d", 0, 0.3192, 0.6159], ["Y", "4d", 0, 0.3547, 0.2394], ["Al", "4d", 0, 0.2313, 0.9201], ["Te", "2a", 0, 0, 0.658], ["Te", "2b", 0, 0.5, 0.7643]], "relaxed_in": "r²SCAN", "starting_structure": "a calculated one from the Alexandria database"}, "values": {"log_moment_slope_with_log_volume": 0.45, "hydrostatic_bulk_modulus_GPa": 58.2}, "ground_state": {"method": "r²SCAN", "program": "dft", "energy_above_hull_meV_per_atom": 22, "magnetic_order": "antiferromagnetic"}, "notes_on_the_results": {"notes": ["With 2% less and more volume (steps of 0.02 in ln V), and the shape and atoms relaxed, in the same magnetic order, the pressure changes by +1.21 and −1.12 GPa, which is a bulk modulus of 58.2 GPa. Each 1% of volume changes a by 0.35%, b by 0.30% and c by 0.36%.", "The integral of the spin density's size, which is 0.34 μB per atom, changes by −0.89% when squeezed and by +0.93% when stretched, so d ln m/d ln V is 0.45."]}, "run_times": {"this_property": ["r²SCAN relaxation in a fixed cell, 6 runs (22 atoms, 144 k-points, spin-polarised): from 3.0 min (3 steps) to 5.0 min (5 steps) on 16 vCPUs (AMD EPYC), summing to 23 min."]}}